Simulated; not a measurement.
{"formula": "Rb2Ca(SeO3)2", "space_group": "R-3m", "property": "relaxed structure and formation energy", "method": {"name": "r²SCAN+rVV10", "program": "dft", "known_error": "On layered crystals in our tests, it missed measured formation enthalpies by 0.08 eV per atom and volumes by 1.9% on average. Its competing phases and elements may have used any of our builds. Put on one zero, their energies agreed within 0.13 meV per atom in nine of ten, but about one magnetic run in fifty ended in another state."}, "notes": ["A learned potential took the relaxation's first steps, and DFT finished it. No distortion of lower symmetry was looked for, except any that an order of spins or orbitals brings, so the crystal may be unstable against one.", "The hull is built from a list of measured and predicted phases of these elements, in the same method. Most of those were relaxed by a learned potential and then loosely by DFT, which in a few left the potential's cell as it was.", "The formation energy is relative to bcc Rb, fcc Ca, trigonal Se and O₂ molecules.", "The gap in r²SCAN+rVV10 is typically 20 to 30% too narrow, by our tests."], "structure": {"cell": {"a": 6.003, "c": 23.953}, "sites": [["Rb", "6c", 0, 0, 0.2759], ["Ca", "3a", 0, 0, 0], ["Se", "6c", 0, 0, 0.4179], ["O", "18h", 0.147, 0.853, 0.6127]], "relaxed_in": "r²SCAN+rVV10", "before_relaxation": {"source": "a calculated one from the Alexandria database", "space_group": "R-3m", "cell": {"a": 6.118, "c": 24.41}, "sites": [["Rb", "6c", 0, 0, 0.2751], ["Ca", "3a", 0, 0, 0], ["Se", "6c", 0, 0, 0.4174], ["O", "18h", 0.1474, 0.8526, 0.6126]]}}, "values": {"formation_energy_eV_per_atom": -1.788, "energy_above_hull_meV_per_atom": 74, "cohesive_energy_eV_per_atom": 4.19, "band_gap_eV": 4.14, "gap_is_direct": false, "least_direct_gap_eV": 4.39, "density_g_per_cm3": 3.1, "volume_Å3_per_atom": 22.66, "magnetic_order": "none", "dimensions_of_bonding": 2, "is_polar": false, "nearest_neighbours_Å": {"Se–O": 1.7, "Ca–O": 2.33, "Rb–O": 3.01}, "neighbours": {"Rb": "9 O (6 at 3.01 and 3 at 3.07 Å) and 4 Se (1 at 3.40 and 3 at 3.53 Å)", "Ca": "6 O at 2.33 Å [CaO₆ octahedron]", "Se": "3 O at 1.70 Å and 4 Rb (1 at 3.40 and 3 at 3.53 Å)", "O": "1 Se at 1.70 Å, 1 Ca at 2.33 Å and 3 Rb (2 at 3.01 and 1 at 3.07 Å)"}, "shortest_distances_of_other_pairs_Å": {"Rb–Ca": 3.73}, "lowest_mixture_of_other_formulas": [{"formula": "Rb2SeO3", "space_group": "P-3m1", "share_of_atoms": 0.545, "formation_energy_eV_per_atom": -1.624, "structure_is_by_analogy": true}, {"formula": "CaSeO3", "space_group": "P2_1/c", "share_of_atoms": 0.455, "formation_energy_eV_per_atom": -2.093, "structure_is_from": "the Materials Project"}], "energy_above_that_mixture_meV_per_atom": 49}, "notes_on_the_results": {"notes": ["Through its 6 O, Ca shares corners with 6 Se. Through its 3 O, Se shares corners with 3 Ca. That count leaves out Rb.", "The strongest bonds, judged by their lengths, form layers, and the shortest contact between those is Se–Se at 3.93 Å.", "The crystal lies 74 meV per atom above another structure of this formula, one from our own calculations in space group R-3m too but with its atoms arranged differently. That structure has a formation energy of −1.862 eV per atom and 17.3 Å³ per atom, and is listed with 11 atoms in its primitive cell. On its own mesh of k-points, that structure's gap is 4.9 eV in r²SCAN+rVV10.", "No moments survive from a start with parallel spins.", "The band gap is indirect, from Γ to the zone-boundary point k = (0.5, 0, 0.5). The least direct gap lies at a point near k = (0.05, 0.2, 0.06). Here k is in the reciprocal axes of the conventional cell."]}, "run_times": {"relaxation_and_ground_state": ["The learned potential PET-MAD, first guess at the structure, which DFT may not use (11 atoms): 14 s on 4 vCPUs (Intel Xeon).", "r²SCAN+rVV10 single point (11 atoms, 49 k-points, spin-polarised): 15 s on 4 vCPUs (Intel Xeon).", "r²SCAN+rVV10 relaxation (11 atoms, 49 k-points, 6 steps): 24 s on 4 vCPUs (Intel Xeon).", "r²SCAN+rVV10 relaxation (11 atoms, 196 k-points, 2 steps): 9 s on 16 vCPUs (Intel Xeon).", "r²SCAN+rVV10 single point with band energies, 3 runs (11 atoms, 49 k-points): from 9 s (bands at 15 k-points) to 19 s (bands at 27 k-points) on 4 vCPUs (Intel Xeon), summing to 44 s.", "Together these used 8.9 vCPU-minutes."]}}